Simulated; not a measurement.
{"step": "CoCl2* + Al* → AlCl* + CoCl*", "face": "Co(0001)", "about": "Part of a network of reactions for the thermal atomic layer deposition of Co on itself. The slab was cut from the crystal at rev-vdW-DF2's lattice (a = 2.478, c = 4.003 Å), and is 6.0 Å thick, with its lowest 50% of atoms held. It's a magnet in rev-vdW-DF2, with up to 1.7 μB on an atom, and the learned potentials that proposed its structures take no spin. In rev-vdW-DF2's tests of this slab with Cl, CO and an adatom, a finer k-mesh than the energies' moved an energy of adsorption by up to 0.02 eV (1.2%), a wider cell (where the site was the same) by 0.01 eV (0.7%), and more held layers by 0.02 eV (0.9%), where the percentages are of those energies' mean size. r²SCAN+rVV10 makes the clean slab a stronger magnet than rev-vdW-DF2 does (1.80 μB an atom against 1.67), and can stand apart on it: counted from CH₄ and H₂, it puts a C atom 0.67 eV higher, against at most 0.13 on the pure metals without spin.", "method": "Plane-wave PAW DFT in our DFT code. rev-vdW-DF2 made the structures and vibrations, from starts that learned potentials proposed, and r²SCAN+rVV10, optB88-vdW and RPBE are single points on those structures. optB88-vdW is close kin to rev-vdW-DF2, so their agreement shows little, and RPBE has no dispersion, so it binds large fragments too weakly. A star marks what is adsorbed. Each fragment is alone in its cell on a clean face, where a film that grows is crowded and rough. Energies are electronic, with no zero-point energy unless they say so. The slab is Co64, with its lowest 32 atoms held, in a cell of 0.85 nm² by 22.5 Å, with a dipole correction. Its k-mesh is 2×2 shifted for structures and 3×3 shifted for energies, which are extrapolated from a Gaussian smearing of 0.2 eV. Each energy had a search for lower electronic states. rev-vdW-DF2's also tested for a magnet, and the other methods have spin only where it found one. Wavenumbers are with the slab held still, so by the reduced mass the stretch of a bond to one of its atoms is too low, by up to about half where that atom is much the lighter. Reactants and products are each at their lowest found, and apart, from runs that aren't among those timed here. For a metal complex that any cycle doses, a whole silane, H2, O2, O3 and N2O, that is only among the forms in which it lands from the gas. Atoms count as bonded within 1.22 times the sum of their covalent radii plus 0.1 Å, and hollows of different stacking aren't told apart.", "search": "The learned potential PET-MAD began 36 scans and 80 guesses with the bonds half made, and refined the lowest. Another learned potential climbed from 32 copies of the lowest tops. DFT tried 2 of the lowest paths, and a lower one may exist. Moves between sites and conformers are taken to be faster than the step. One calculator jumped between all these structures, which is the likely cause of any warning on its trajectory's energy.", "known_errors": ["Against 15 barriers of small molecules on Ru, Rh, Ir and NiAl, derived from measurements (three are those of functionals that match molecular beams, one of them RPBE), the mean absolute error was 0.41 eV (46% of the mean size) in rev-vdW-DF2, 0.50 (55%) in r²SCAN+rVV10, 0.35 (39%) in optB88-vdW and 0.16 (18%) in RPBE. On average rev-vdW-DF2 put the 7 from the gas 0.56 eV (77%) too low, the 5 splittings on the surface 0.29 eV (31%) too low and the 3 recombinations 0.28 eV (22%) too high. In rev-vdW-DF2, 29 differences between them of over 0.2 eV (0.87 on average) were 58% off, and 86% had the right sign. So rev-vdW-DF2 missed our pass mark (0.2 eV and 25%, with differences under 50% off and 85% right in sign). RPBE met it. Trends between faces are barely tested. No measured case had a halogen, a precursor or a large ligand, or was on Mo or a silicide.", "In all 26 whole reactions that were checked against tabulated enthalpies (of metal halides, carbonyls and RuO₄), all four methods put the way from the gaseous precursor to the film too far uphill, by a mean 1.6 to 1.9 eV a molecule (47% to 57% of the mean size). Their spread doesn't show this error, and how it's shared among the steps is unknown.", "A random 162 steps were searched again on PET-MAD alone, about three times as hard and from another seed. In rev-vdW-DF2 its top was over 0.1 eV lower (about 14% of a typical barrier) in 24, and that much higher in 11. Only 10 of the lower ones were converged saddles that lead to the products, and those were at most 0.5 eV lower.", "As a test of the program alone, VASP made r²SCAN+rVV10 single points on the same structures for 1099 steps of smaller fragments without spin. Its barriers differed from our DFT code's by a mean 0.004 eV (0.6% of their mean size), and by at most 0.03."], "outcome": "The top is a saddle that was converged on DFT's forces, with a negative curvature along its mode. DFT relaxations from its two sides gave the structures before and after it. Those could stop at 0.05 eV/Å, so either may be a shelf and no true minimum. It's the highest point of a path of several stages, not all of which DFT followed.", "top_above_the_reactants_eV": {"rev-vdW-DF2": 0.07, "r²SCAN+rVV10": 0.0, "optB88-vdW": 0.07, "RPBE": 0.06, "range": "0.07 eV, of values near zero (0.07 eV without RPBE)"}, "reaction_energy_eV": {"rev-vdW-DF2": -0.39, "r²SCAN+rVV10": -0.74, "optB88-vdW": -0.44, "RPBE": -1.12, "range": "0.73 eV, 109% of their mean size (0.35 eV without RPBE)", "signs": "agree"}, "rates": {"about": "By transition-state theory, at kT/h over the highest in free energy of the top and the two sides, with no tunnelling, diffusion or count of equivalent paths. Where two fragments meet, a constant is per site, and is to be multiplied by both coverages. The adsorbate's atoms vibrate harmonically on a rigid slab, with imaginary modes and those under 50 cm⁻¹ raised to that, which understates the entropy of what is loosely bound.", "°C": [200, 300, 400], "forward": {"rev-vdW-DF2_zero_point_change_to_the_top_eV": -0.01, "rev-vdW-DF2_prefactor_over_the_top_at_300_°C_per_s": "4.6e+12", "log10_rate_constant_per_s": {"rev-vdW-DF2": [12.1, 12.2, 12.3], "r²SCAN+rVV10": [12.8, 12.8, 12.8], "optB88-vdW": [12.1, 12.2, 12.3], "RPBE": [12.1, 12.2, 12.3], "range": [0.7, 0.6, 0.5], "range_without_RPBE": [0.7, 0.6, 0.5]}}, "backward": {"rev-vdW-DF2_zero_point_change_to_the_top_eV": -0.02, "rev-vdW-DF2_prefactor_over_the_top_at_300_°C_per_s": "8.4e+11", "log10_rate_constant_per_s": {"rev-vdW-DF2": [7.2, 8.0, 8.6], "r²SCAN+rVV10": [4.1, 5.5, 6.5], "optB88-vdW": [6.7, 7.7, 8.3], "RPBE": [-0.5, 1.7, 3.2], "range": [7.7, 6.3, 5.4], "range_without_RPBE": [3.1, 2.5, 2.1]}}}, "in_rev-vdW-DF2": {"apart": {"CoCl2*": "Co to 4 Co; Cl to 1 Co (×2)", "Al*": "Al to 3 Co", "AlCl*": "Al to 3 Co", "CoCl*": "Co to 3 Co"}, "along_the_path": {"before": {"eV_against_the_top_on_the_structures_mesh": 0.0, "parting_Co1–Cl3_Å": 2.18, "forming_Cl3–Al4_Å": 3.18, "bonded": "Co to 4 Co; Cl to 1 Co (×2); Al to 3 Co"}, "top": {"eV_against_the_top_on_the_structures_mesh": 0.0, "parting_Co1–Cl3_Å": 2.2, "forming_Cl3–Al4_Å": 2.9, "bonded": "Co to 4 Co; Cl to 1 Co (×2); Al to 3 Co"}, "after": {"eV_against_the_top_on_the_structures_mesh": -0.63, "parting_Co1–Cl3_Å": 2.46, "forming_Cl3–Al4_Å": 2.2, "bonded": "Co to 3 Co; Cl to 1 Co; Al to 3 Co"}}, "at_the_top": {"bonds_to_the_slab_Å": {"Co1–Co(s)": [2.25, 2.25, 2.69, 2.77], "Cl2–Co(s)": [2.32], "Cl3–Co(s)": [2.47], "Al4–Co(s)": [2.38, 2.38, 2.51]}, "own_bonds_Å": {"Co1–Cl2": 2.18, "Co1–Cl3": 2.2}, "bader_charge_e": 0.3, "bader_charges_e": {"Co1": 0.47, "Cl2": -0.52, "Cl3": -0.59, "Al4": 0.94}, "work_function_eV": {"clean": 5.21, "with_it": 4.96}, "d_band_centre_of_the_bonded_atoms_when_clean_eV": -1.39, "moment_of_the_cell_μB": {"clean": 106.89, "with_it": 107.9}, "largest_move_of_a_slab_atom_Å": 0.14, "wavenumbers_cm-1": "4 37 50 60 119 125 134 171 190 244 256 335", "structure_Å": "Co1 0.00 0.00 1.81; Cl2 1.81 -1.05 2.44; Cl3 -1.77 1.03 2.60; Al4 -4.21 2.43 1.91; Co(s) -1.91 1.11 0.14; Co(s) -0.72 -1.10 -0.02; Co(s) 0.59 1.18 -0.02; Co(s) 1.82 -1.05 0.13; Co(s) -4.41 1.07 -0.03; Co(s) -5.63 3.25 0.02; Co(s) -3.13 3.29 -0.03"}}, "doubts": ["Some of these results are doubtful; see the notes after them."], "notes_on_the_results": {"doubts": ["On a rigid slab the saddle has no imaginary mode, so its lowest one is left out of the rates."]}, "run_times": ["a search for a fragment's poses with the learned potential PET-MAD (67 atoms): 636 s on 16 vCPUs (Intel Xeon).", "a search for a step's saddles with the learned potential PET-MAD (68 atoms): 2,860 s on 16 vCPUs (AMD EPYC).", "rev-vdW-DF2 search for a saddle and its ends in our DFT code, with the learned potential PET-MAD choosing the steps (68 atoms): 2,980 s on 16 vCPUs (Intel Xeon).", "rev-vdW-DF2 relaxation of a slab in our DFT code (64 atoms): 82 s on 16 vCPUs (Intel Xeon).", "rev-vdW-DF2 single point on a slab in our DFT code, with a search for lower electronic states, 3 runs (64 to 68 atoms): 138 to 369 s each on 16 vCPUs (Intel Xeon).", "r²SCAN+rVV10 single point on a slab in our DFT code, with a search for lower electronic states, 2 runs (64 to 68 atoms): 241 to 1,352 s each on 16 vCPUs (AMD EPYC, Intel Xeon).", "optB88-vdW single point on a slab in our DFT code, with a search for lower electronic states, 2 runs (64 to 68 atoms): 229 to 277 s each on 16 vCPUs (AMD EPYC, Intel Xeon).", "RPBE single point on a slab in our DFT code, with a search for lower electronic states, 2 runs (64 to 68 atoms): 124 to 149 s each on 16 vCPUs (AMD EPYC).", "searches for saddles and their ends with a learned potential, and not DFT (68 atoms): 16 s on one shared H100.", "rev-vdW-DF2 force constants of an adsorbate by finite differences in our DFT code (68 atoms): 588 s on 16 vCPUs (AMD EPYC)."]}